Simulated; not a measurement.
{"formula": "LaRu2", "space_group": "Fd-3m", "property": "relaxed structure and ground state", "method": {"name": "PBE+D3", "program": "dft", "in_general": "The crystal is relaxed with density functional theory in a plane-wave PAW code, using PBE+D3, with spin. That is PBE, a GGA functional, with the D3(BJ) correction for dispersion forces. DFT starts from a learned potential's guess (PET-MAD or PET-OMat) where that lies near the starting structure, and from the starting structure too where the guess goes far. A few collinear magnetic orders are tried wherever a moment survives, and the relaxation keeps the starting symmetry unless such an order lowers it. All this is at 0 K, for perfectly ordered crystals, without zero-point energy, spin–orbit coupling or a Hubbard U."}, "values": {"volume_Å3_per_atom": 18.49, "density_g_per_cm3": 10.21, "formation_energy_eV_per_atom": -0.088, "band_gap_eV": 0.0, "magnetic_order": "none"}, "structure": {"origin_choice": 2, "cell": {"a": 7.627}, "sites": [["La", "8a", 0.125, 0.125, 0.125], ["Ru", "16d", 0.5, 0.5, 0.5]], "relaxed_in": "PBE+D3", "starting_structure": "a measured one from the Crystallography Open Database", "before_relaxation": {"space_group": "Fd-3m", "origin_choice": 2, "cell": {"a": 7.71}, "sites": [["La", "8a", 0.125, 0.125, 0.125], ["Ru", "16d", 0.5, 0.5, 0.5]]}}, "measured": ["Measured at an unlisted temperature: a = 7.710 Å (Dewees et al., Journal of the Less-Common Metals 86, L9, 1982; COD 1523459). The relaxed volume is 3.2% smaller."], "notes_on_the_results": {"notes": ["Relaxed LaRu₂: space group Fd-3m, 6 atoms in the primitive cell, 18.49 Å³ per atom, 10.21 g/cm³", "Neighbours: La has 12 Ru at 3.16 Å and 4 La at 3.30 Å. Ru has 6 Ru at 2.70 Å and 6 La at 3.16 Å [icosahedron].", "Formation energy: −0.088 eV per atom, from double hcp La (space group P6_3/mmc) and hcp Ru (space group P6_3/mmc).", "Magnetism: no moments. No lower state came from starting with parallel or opposed spins.", "Band gap (PBE+D3): none, so it is a metal. The density of states at the Fermi level, averaged over about 0.1 eV, is 1.25 per eV per atom."]}, "run_times": {"this_calculation": ["PBE+D3 single point, 17 runs: from 3 s (6 atoms, 7×7×7 k-mesh, light settings) to 27 s (12 atoms, 256 k-points, spin-polarised, light settings) on 4 vCPUs, summing to 3.0 min.", "PBE+D3 relaxation (6 atoms, 7×7×7 k-mesh, 5 steps): 4 s on 4 vCPUs (AMD EPYC).", "PBE+D3 single point with band energies (6 atoms, 432 k-points, bands at 72 k-points): 4 s on 4 vCPUs (AMD EPYC).", "s-dftd3, D3 dispersion energies at several volumes (6 atoms): 1 s on 4 vCPUs (AMD EPYC).", "Together these used 13 vCPU-minutes."]}}